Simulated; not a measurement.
{"formula": "Li4Fe3Nb2V3O16", "space_group": "P1", "property": "Bader charges", "method": {"name": "r²SCAN+U (U = 2.5 eV on Fe and 1 eV on V), with Bader's analysis of the density", "program": "our DFT code", "known_error": "In our tests on over 100 crystals, our DFT code's and VASP's mean charges of an element differed by 0.01 e in the median, and by about 0.3 e at most, in perchlorates, where our DFT code's match a calculation with all the electrons."}, "notes": ["A Bader charge is not an oxidation state: in a salt it's usually smaller, and in an alloy it also counts how the atoms share the space.", "Our own script averages the atoms' charges, and gives any maximum of the density on a bond between two like atoms of a non-metal or metalloid to those atoms.", "The remaining notes are on the crystal's structure and ground state.", "In our tests on oxides, the gap in r²SCAN with a U missed measured ones by 0.5 eV on average, and was about as often too wide as too narrow.", "r²SCAN+U can choose the wrong magnetic order, or give one to a crystal that really has none."], "caution": "The crystal's structure or ground state is in some doubt; see the notes after the results.", "values": {"mean_charges_e": {"Li": 0.9, "Fe": 1.88, "Nb": 2.87, "V": 1.96, "O": -1.3}, "mean_basin_volumes_Å3": {"Li": 3.0, "Fe": 7.7, "Nb": 9.2, "V": 7.8, "O": 13.4}}, "structure": {"cell": {"a": 5.909, "b": 5.918, "c": 9.646, "alpha": 89.53, "beta": 89.67, "gamma": 59.98}, "sites": [["Li", "1a", 0, 0, 0], ["Li", "1a", -0.0014, 0.0006, 0.4994], ["Li", "1a", 0.3291, 0.3349, 0.5886], ["Li", "1a", 0.6631, 0.6669, 0.088], ["Fe", "1a", 0.6547, 0.165, 0.2711], ["Fe", "1a", 0.8174, 0.348, 0.7727], ["Fe", "1a", 0.8297, 0.8296, 0.7736], ["Nb", "1a", 0.3294, 0.3311, 0.9953], ["Nb", "1a", 0.6666, 0.6621, 0.4951], ["V", "1a", 0.1744, 0.6575, 0.2743], ["V", "1a", 0.1707, 0.1775, 0.2742], ["V", "1a", 0.3434, 0.8319, 0.7726], ["O", "1a", 0.0041, 0.0011, 0.1869], ["O", "1a", 0.0026, 1.0006, 0.6863], ["O", "1a", 0.0365, 0.4776, 0.1469], ["O", "1a", 0.1696, 0.6665, 0.8981], ["O", "1a", 0.1649, 0.1714, 0.8985], ["O", "1a", 0.3294, 0.335, 0.3844], ["O", "1a", 0.3355, 0.8395, 0.3969], ["O", "1a", 0.4822, 0.0369, 0.1429], ["O", "1a", 0.4734, 0.4866, 0.1479], ["O", "1a", 0.514, 0.5214, 0.6425], ["O", "1a", 0.5122, 0.964, 0.6482], ["O", "1a", 0.6597, 0.671, 0.8842], ["O", "1a", 0.6632, 0.1692, 0.8996], ["O", "1a", 0.8308, 0.338, 0.3992], ["O", "1a", 0.8356, 0.8305, 0.399], ["O", "1a", 0.9592, 0.5225, 0.6462]], "relaxed_in": "r²SCAN+U (U = 2.5 eV on Fe and 1 eV on V)", "starting_structure": "a calculated one from the Materials Project"}, "ground_state": {"method": "r²SCAN+U", "program": "our DFT code", "energy_above_hull_meV_per_atom": 30, "magnetic_order": "ferrimagnetic", "kind_of_order_is_decided_in_this_method": false}, "notes_on_the_results": {"notes": ["The remaining notes are on the crystal's structure and ground state.", "The magnetic order is undecided, since the lowest states are too close to rank with confidence."]}, "run_times": {"this_property": ["Our DFT code, r²SCAN+U single point with Bader charges (28 atoms, 168 k-points, spin-polarised): 5.5 min on 16 vCPUs (Intel Xeon)."]}}